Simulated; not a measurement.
{"formula": "CsCO2N6", "space_group": "P2_1/c", "property": "relaxed structure and formation energy", "method": {"name": "r²SCAN", "program": "dft", "known_error": "On compounds other than oxides and halides in our tests, it missed measured formation enthalpies by 0.06 eV per atom and volumes by 1.6% on average. Its competing phases and elements may have used one too. Put on one zero, their energies agreed within 0.13 meV per atom in nine of ten, but about one magnetic run in fifty ended in another state."}, "notes": ["A learned potential took the relaxation's first steps, and DFT finished it. No distortion of lower symmetry was looked for, except any that an order of spins or orbitals brings, so the crystal may be unstable against one.", "The hull is built from a list of measured and predicted phases of these elements, in the same method. Most of those were relaxed by a learned potential and then loosely by DFT, which in a few left the potential's cell as it was.", "A label such as O1 counts that element's sites, in the structure's order.", "The formation energy is relative to bcc Cs, graphite, O₂ molecules and N₂ molecules.", "Our list of phases has no other structure of this formula, so none was compared.", "The gap in r²SCAN is typically 20 to 30% too narrow, by our tests."], "structure": {"cell": {"a": 5.666, "b": 12.574, "c": 8.842, "beta": 92.12}, "sites": [["Cs", "4e", 0.2102, 0.1472, 0.0693], ["C", "4e", 0.4121, 0.5356, 0.0273], ["O", "4e", 0.3018, 0.607, 0.5653], ["O", "4e", 0.4869, 0.1666, 0.7416], ["N", "4e", 0.1071, 0.6411, 0.0308], ["N", "4e", 0.1776, 0.5706, 0.7892], ["N", "4e", 0.1979, 0.631, 0.1666], ["N", "4e", 0.2396, 0.5821, 0.9403], ["N", "4e", 0.3388, 0.6178, 0.7049], ["N", "4e", 0.3875, 0.5668, 0.169]], "relaxed_in": "r²SCAN", "before_relaxation": {"source": "a measured one from the Crystallography Open Database", "space_group": "P2_1/c", "cell": {"a": 5.588, "b": 12.485, "c": 8.789, "beta": 92.25}, "sites": [["Cs", "4e", 0.2125, 0.1482, 0.0683], ["C", "4e", 0.4095, 0.5359, 0.028], ["O", "4e", 0.2994, 0.6086, 0.5629], ["O", "4e", 0.4894, 0.1677, 0.7401], ["N", "4e", 0.0982, 0.6414, 0.0305], ["N", "4e", 0.1719, 0.5692, 0.786], ["N", "4e", 0.1915, 0.6321, 0.1676], ["N", "4e", 0.2344, 0.5813, 0.9396], ["N", "4e", 0.3339, 0.6183, 0.7039], ["N", "4e", 0.3874, 0.5675, 0.1701]]}}, "values": {"formation_energy_eV_per_atom": -0.008, "energy_above_hull_meV_per_atom": 679, "cohesive_energy_eV_per_atom": 4.28, "band_gap_eV": 3.46, "gap_is_direct": true, "least_direct_gap_eV": 3.46, "density_g_per_cm3": 2.75, "volume_Å3_per_atom": 15.74, "magnetic_order": "none", "dimensions_of_bonding": 3, "is_polar": false, "nearest_neighbours_Å": {"O–N": 1.24, "N–N": 1.29, "C–N": 1.33, "Cs–O": 3.09}, "neighbours": {"Cs": "5 O at 3.09 to 3.35 Å and 4 N at 3.31 to 3.37 Å [2 more N at 3.61 Å]", "C": "2 N at 1.33 and 1.35 Å and 1 C at 1.44 Å", "O1": "1 N at 1.25 Å and 3 Cs (1 at 3.09, 1 at 3.14 and 1 at 3.24 Å)", "O2": "1 N at 1.24 Å and 2 Cs at 3.18 and 3.35 Å", "N1, N2 and N3": "2 N at 1.29 to 1.38 Å (107 to 111° apart) and 1 Cs at 3.31 to 3.37 Å", "N4": "2 N at 1.34 and 1.38 Å and 1 C at 1.35 Å", "N5": "2 O at 1.24 and 1.25 Å and 1 N at 1.34 Å", "N6": "1 C at 1.33 Å, 1 N at 1.34 Å (C–N–N 106°) and 1 Cs at 3.34 Å"}, "lowest_mixture_of_other_formulas": [{"formula": "N2", "space_group": "Pa-3", "share_of_atoms": 0.6, "formation_energy_eV_per_atom": -0.016, "structure_is_from": "the Materials Project"}, {"formula": "Cs2C2O5", "space_group": "P2_1", "share_of_atoms": 0.225, "formation_energy_eV_per_atom": -1.755, "structure_is_from": "our own calculations"}, {"formula": "Cs2CO3", "space_group": "P2_1/c", "share_of_atoms": 0.15, "formation_energy_eV_per_atom": -1.882, "structure_is_from": "the Materials Project"}, {"formula": "C", "share_of_atoms": 0.025}], "energy_above_that_mixture_meV_per_atom": 679}, "measured": ["Measured at 173 K: a = 5.588 Å, b = 12.485 Å, c = 8.789 Å and β = 92.25° (Szimhardt et al., Dalton transactions, 2017; COD 7042502). The relaxed volume is 2.7% larger. In the measured cell, the relaxed fractional coordinates put every atom within 0.05 Å of its measured place.", "Measured: volume 15.32 Å³/atom (173 K, diffraction)."], "notes_on_the_results": {"notes": ["Its formula gives only the ratio of its atoms. Judged by their distances, some form C2N12O4 groups.", "The relaxed crystal is itself among the listed phases, and the Materials Project or the COD lists a sample in its space group.", "No moments survive from a start with parallel spins.", "The band gap is direct, at the zone-boundary point k = (0.5, 0.5, −0.5). The conduction bands are as low at a point near k = (0.38, 0.03, −0.33), to within 0.01 eV. Here k is in the reciprocal axes of the conventional cell."]}, "run_times": {"relaxation_and_ground_state": ["The learned potential PET-MAD, first guess at the structure, which DFT may not use (40 atoms): 22 s on 4 vCPUs (AMD EPYC).", "r²SCAN single point, 2 runs (40 atoms): 15 s (60 k-points) and 18 s (16 k-points, spin-polarised) on 16 vCPUs (AMD EPYC).", "r²SCAN relaxation (40 atoms, 16 k-points, 11 steps): 32 s on 16 vCPUs (AMD EPYC).", "r²SCAN single point with band energies, 2 runs (40 atoms, 16 k-points): 17 s (bands at 33 k-points) and 32 s (bands at 58 k-points) on 16 vCPUs (AMD EPYC).", "Together these used 32 vCPU-minutes."]}}